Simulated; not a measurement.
{"formula": "Cs2Mn3Te4", "space_group": "Ibam", "property": "magnetic ordering temperature, exchange couplings and magnons", "method": {"name": "r²SCAN linear response, with a classical Monte Carlo", "program": "The DFT code and UppASD 6.0.2"}, "notes": ["The spins are turned slightly, with all the electrons free to relax, and the energy is mapped on E = −Σ J e·e over pairs of unit vectors, so a positive J favours parallel spins.", "The magnons are from linear spin-wave theory without anisotropy.", "The Curie–Weiss temperature is much rougher than an ordering temperature, and can have the wrong sign where couplings compete.", "A coupling's neighbours are the number of such pairs that an atom of its first site has, on average.", "With the same couplings, quantum spins S would have mean-field and Curie–Weiss temperatures (S + 1)/S times as large as these classical ones.", "An element's sites are numbered as they come in the structure.", "The values leave out spin–orbit coupling.", "The remaining notes are on the crystal's structure and ground state.", "Without a U, the gap in r²SCAN+rVV10 of a compound with moments on an open d shell can be several times too narrow.", "With spin–orbit coupling a gap in r²SCAN+rVV10 is usually too narrow, so it needn't be nearer the real one than the gap without.", "r²SCAN+rVV10 can choose the wrong magnetic order, or give one to a crystal that really has none."], "values": {"neel_temperature_K": 175, "mean_field_temperature_K": 676, "curie_weiss_temperature_K": -1020, "model_keeps_the_order": true, "magnon_bandwidth_meV": 81, "fastest_magnon_speed_km_per_s": 12, "slowest_magnon_speed_km_per_s": 1.8, "mean_spins_with_what_they_induce_μB": {"Mn1": 4.85, "Mn2": 4.78}, "chief_couplings": [{"pair": "Mn2–Mn2", "distance_Å": 3.2, "neighbours": 2, "spins": "opposed", "J_meV": -79.6}, {"pair": "Mn2–Mn2", "distance_Å": 7.7, "neighbours": 2, "spins": "opposed", "J_meV": -1.7}, {"pair": "Mn1–Mn2", "distance_Å": 3.24, "neighbours": 2, "spins": "opposed", "J_meV": -76.4}, {"pair": "Mn1–Mn2", "distance_Å": 4.46, "neighbours": 4, "spins": "parallel", "J_meV": -18.4}]}, "structure": {"cell": {"a": 6.39, "b": 12.702, "c": 15.402}, "sites": [["Cs", "8j", 0.2381, 0.3772, 0], ["Mn", "4a", 0, 0, 0.25], ["Mn", "8g", 0, 0.2552, 0.25], ["Te", "16k", 0.2376, 0.1286, 0.148]], "relaxed_in": "r²SCAN+rVV10", "starting_structure": "a measured one from the Crystallography Open Database"}, "ground_state": {"method": "r²SCAN+rVV10", "program": "dft", "energy_above_hull_meV_per_atom": 0, "magnetic_order": "antiferromagnetic"}, "notes_on_the_results": {"notes": ["In this calculation it is an insulator.", "All of one atom's couplings add up to: Mn1 +80.9, Mn2 +196 meV. In such a sum each counts as positive where it favours this order. The model fades them out between 7 and 14 Å, and each sum is of the faded ones, though the chief couplings are given whole. In the model, parallel spins lie 211 meV per spin above this order, with the structure held.", "In the model this order is stable against every small turn, so no spiral, canting or other order lies lower.", "The response is on a k-mesh of 45 points, with a smearing of 0.05 eV.", "For Cr, Mn, Fe and Ni, r²SCAN's couplings are usually too strong (judging by Alaei et al., arXiv:2504.15764). Classical spins order too low, which partly hides that in the temperature."]}, "run_times": {"this_property": ["r²SCAN single point (18 atoms, 45 k-points, spin-polarised, light settings): 15 s on 16 vCPUs (AMD EPYC).", "r²SCAN single point with exchange couplings (18 atoms, 45 k-points, spin-polarised): 14 min on 16 vCPUs (Intel Xeon).", "UppASD, classical Heisenberg Monte Carlo temperature scan with the model's ground state and spin waves (6 spins and 336 couplings per cell, supercells of some thousands of spins): 2.0 min on 2 vCPUs (AMD EPYC).", "Together these used 3.9 vCPU-hours."]}}